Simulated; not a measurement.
{"what": "Modifying a surface, as before an etch: added Cl, on bare GaN(10-10)", "coverage": "12 Cl atoms in the cell, which is 12.2 per nm², or 2 for each (1×1) cell of the unreconstructed face", "series": "The coverage changes, through 2, 4, 6, 8 and 12 in the cell.", "method": "Plane-wave PAW DFT in our DFT code, with a smooth cutoff centred on 570 eV, a Γ-centred 2×2 mesh, a dipole correction, and Gaussian smearing of 0.02 eV, extrapolated to zero. Slabs and gases were relaxed in r²SCAN+rVV10. RPBE, rev-vdW-DF2 and HSE06 are single points on the r²SCAN+rVV10 structures and lattice, and of those only rev-vdW-DF2 has dispersion. The cell keeps the untreated lattice, so a modified layer can be strained. Energies have no zero-point, thermal or spin–orbit terms, and none is a barrier. Each slab's energy had a search for lower electronic states, spin-polarised ones included (a lighter one in HSE06). Each gas is the lowest of a few shapes, in each functional's own lowest spin, which needn't be the measured ground state.", "starting_surface": "Ga₄₈N₄₈, over 98.6 Å². The slab was cut from the bulk crystal, with 4 bilayers and a bare, relaxed back. The lowest 2 are held.", "search": "Basin hopping with short anneals, on the learned potentials PET-MAD-XS and PET-MAD-S (1.6), which have no spin, tried 22,036 structures, with the added atoms on the surface, in its bonds and beneath it. From the lowest, 200 more were tried on another learned potential. In at least one round the lowest there didn't count, as part of its layer had come off or stood too high. The lowest structures on like materials, at a neighbouring coverage (after a further search) and with other added elements were also tried here, first on a learned potential. The structure shown was missed by this coverage's own search, and taken from another calculation of the same atoms. The surface's own atoms could move, but none was added or lost. A structure didn't count if a molecule had come off, if two like added atoms had bonded, if one lay among the held atoms, or if it stood over 6 Å above the starting top. DFT calculated 20 of them and relaxed 11, with PET-MAD-S choosing the optimiser's steps. DFT ranked them without spin, apart from the few that had a search for lower states, and then tried 3 of the others again with spin. The lowest in this cell needn't be the real surface's form, nor one that it can reach.", "known_errors": "This surface's values haven't been checked against measurements. On elemental metals, r²SCAN+rVV10 overbound 14 measured adatoms by a mean 12% of their bonds (0.41 eV), and RPBE erred by 5%. Against nine measured enthalpies of reactions among main-group gases, the bare electronic energies were off by a mean 2% (0.16 eV) in r²SCAN+rVV10, 8% in RPBE, 5% in rev-vdW-DF2 and 2% in HSE06. Against four of tungsten's fluorides, which also lack spin–orbit coupling, r²SCAN+rVV10 overbound by a mean 7% (0.9 eV). Removal energies haven't been checked against measurements, and aren't etch rates. They can jump by several eV between coverages, with how well the hole heals. Of about 1,600 whose remaining atoms another calculation also reached, a fifth were over 10% lower with the rest in its lowest known form. RPBE's removal energies can be far below the others'. In one test each on Si, TiN and HfO₂, relaxing the slabs in RPBE at its own volume raised them by 1, 5 and 19% (up to 0.65 eV), which closed under a fifth of that difference. A second search, twice as hard and from another seed, ended over 0.05 eV a cell above or below the first in 3 of 78 plain overlayers, and in 33 of 76 rebuilt layers. Those 33 differed by a median 3% of the mean reaction energy (0.04 eV), and four by over 10%. On the same structures and one k-point, VASP differed from our DFT code by a mean 0.7% in both 173 reaction energies (0.01 eV) and 100 removal energies (0.03 eV). Lower structures can still have been missed. A rebuilt layer's shift of levels depends on the structure that its search ended in, which all the methods share. In 76 such layers a second search moved it by a mean 22% (0.24 eV) in r²SCAN+rVV10, and by up to 2 eV, with a change of sign. It moved 78 plain overlayers' shifts by a mean 4%, and seven of those by 0.05 to 0.5 eV.", "lowest_structure_in_r²SCAN+rVV10": "Back bonds broken in the cell: 16. Added atoms that lie beneath a neighbour: 0. Atoms other than H, N, O, S and halogens that lie over 1.2 Å from the starting places that they best match: 5 Ga (up to 3.4 Å; 4 lifted by over 1.5 Å, and at most 2.4). New bonds among the surface's own atoms: 5 Ga–N and 3 N–N. Formed, and still on the surface: 1 N₂ and 1 N₃.", "reaction_energies_eV (negative is downhill)": [{"reaction": "1/2 Cl₂(g) → Cl(surface)", "mean_from_the_starting_surface": {"r²SCAN+rVV10": -1.49, "RPBE": -0.99, "rev-vdW-DF2": -1.33, "HSE06": -1.22}, "methods_on_its_sign": "they agree", "mean_from_8_to_12_in_the_cell": {"r²SCAN+rVV10": -0.99, "RPBE": -0.52, "rev-vdW-DF2": -0.91, "HSE06": -0.71}}, {"reaction": "Cl(g) → Cl(surface)", "mean_from_the_starting_surface": {"r²SCAN+rVV10": -2.8, "RPBE": -2.28, "rev-vdW-DF2": -2.74, "HSE06": -2.53}, "methods_on_its_sign": "they agree"}, {"reaction": "HCl(g) → Cl(surface) + 1/2 H₂(g)", "mean_from_the_starting_surface": {"r²SCAN+rVV10": -0.53, "RPBE": -0.08, "rev-vdW-DF2": -0.47, "HSE06": -0.24}, "methods_on_its_sign": "they agree"}], "taking_off_an_atom": {"about": "The energy to take one atom of the surface into the gas, alone or with ligands from within 5 Å. PET-MAD-S ranked up to 12 unlike atoms that have enough within that reach, mostly with only their own and the nearest others, and DFT relaxed what the easiest of those left behind. That had no further search, so each value is an upper bound on its reaction's energy in this cell. A lone atom was taken from a modified site. Bonds and moves are net changes, since a like atom can drop into the hole. Only these products were tried.", "from_this_surface": [{"leaves_as": "GaCl₃(g)", "its_unpaired_electrons_in_r²SCAN+rVV10": 0, "energy_eV": {"r²SCAN+rVV10": 2.02, "RPBE": -0.55, "rev-vdW-DF2": 1.61, "HSE06": 0.77}, "methods_on_the_sign": "they disagree, though the two with dispersion agree", "bonds_cut": {"Ga–N": 1, "Ga–Cl": 4}, "net_bonds_gained_by_the_rest": {"Ga–N": 1}, "its_ligands": "It had 3 of its 3 ligands, but by the net change it left 2 of those behind, and took 2 from other atoms.", "atoms_tried": 7, "largest_move_of_the_rest_Å": 1.73}]}, "the_modified_layer": {"about": "All in r²SCAN+rVV10, as means over each group. For the surface's own atoms, two numbers are the values before and after the modification. Bonds are judged by distance. A back bond joins two of the starting surface's atoms, other than H and terminal groups, and counts as broken once it's 25% longer, its N is within 1.2 Å of another, or another atom has gone into it. ICOHP (more negative for a stronger covalent bond, and not a bond energy) and the bond order ICOBI come from our DFT code's own, still provisional projection, and compare only between bonds of the same elements. Bader's charges are left out where their basins are in doubt. Löwdin's depend on the projection, and show only trends.", "added_atoms": [{"atoms": "6 Cl, bonded to 2 Ga", "height_over_those_Å": 1.41, "Bader_charge_e": -0.56, "Löwdin_charge_e": -0.06, "Cl–Ga": {"length_Å": 2.296, "range_Å": [2.23, 2.62], "ICOHP_eV": -4.76, "ICOBI": 0.58}}, {"atoms": "6 Cl, bonded to 1 Ga", "height_over_those_Å": 1.24, "Bader_charge_e": -0.59, "Löwdin_charge_e": -0.22, "Cl–Ga": {"length_Å": 2.164, "range_Å": [2.14, 2.21], "ICOHP_eV": -6.74, "ICOBI": 0.85}}], "lowest_and_highest_added_atom_over_the_starting_top_Å": [-0.71, 3.41], "mean_distance_to_the_nearest_like_added_atom_Å": {"Cl": 3.18}, "the_surface's_atoms": [{"atoms": "4 Ga, bonded to 1 Cl of the added atoms", "rise_Å": -0.04, "Bader_charge_e": [1.61, 1.68], "change_of_Löwdin_charge_e": -0.08, "back_bonds_an_atom": {"before": 3.5, "kept": 2.5, "broken": 1.0, "new": {"N": 0.8}}, "kept_back_bonds": {"to": "N", "length_Å": [1.914, 1.975], "ICOHP_eV": [-6.05, -5.22], "ICOBI": [0.728, 0.618]}}, {"atoms": "2 Ga, bonded to 2 Cl of the added atoms", "rise_Å": 0.22, "Bader_charge_e": [1.62, 1.67], "change_of_Löwdin_charge_e": -0.13, "back_bonds_an_atom": {"before": 3.5, "kept": 2.5, "broken": 1.0}, "kept_back_bonds": {"to": "N", "length_Å": [1.915, 1.959], "ICOHP_eV": [-6.01, -5.32], "ICOBI": [0.739, 0.636]}}, {"atoms": "2 lifted Ga, bonded to 2 Cl of the added atoms", "rise_Å": 2.21, "Bader_charge_e": [1.62, 1.67], "change_of_Löwdin_charge_e": -0.14, "back_bonds_an_atom": {"before": 3.5, "kept": 2.0, "broken": 1.5}, "kept_back_bonds": {"to": "N", "length_Å": [1.883, 1.943], "ICOHP_eV": [-6.55, -5.56], "ICOBI": [0.799, 0.668]}}, {"atoms": "2 lifted Ga, bonded to 3 Cl of the added atoms", "rise_Å": 2.21, "Bader_charge_e": [1.55, 1.65], "change_of_Löwdin_charge_e": -0.19, "back_bonds_an_atom": {"before": 3.0, "kept": 0.5, "broken": 2.5, "new": {"N": 0.5}}, "kept_back_bonds": {"to": "N", "length_Å": [1.809, 1.831], "ICOHP_eV": [-7.83, -6.8], "ICOBI": [1.062, 0.842]}}], "broken_back_bonds_in_the_cell": 16}, "levels_eV": {"about": "The edges are the highest filled and lowest empty levels on the mesh, from the vacuum over the top face. The whole slab's are often states of its untreated back, so the upper half's take only levels with a third or more of their weight above about the starting slab's middle, and can jump by 1 eV or more as a level crosses that share. They are a thin slab's, which may be surface states, and aren't the bulk's ionisation energy or electron affinity.", "edges": {"r²SCAN+rVV10": {"before": {"whole_slab": [-5.87, -3.91], "upper_half": [-5.87, -3.91]}, "after": {"whole_slab": [-7.12, -5.49], "upper_half": [-7.12, -4.69]}}, "HSE06": {"before": {"whole_slab": [-6.27, -3.46], "upper_half": [-6.27, -3.46]}, "after": {"whole_slab": [-7.72, -5.25], "upper_half": [-7.72, -4.23]}}}, "rise_of_the_vacuum_level_over_the_held_atoms'_potential": {"r²SCAN+rVV10": 1.78, "RPBE": 1.78, "rev-vdW-DF2": 1.61, "HSE06": 1.98}}, "other_structures": {"others_that_r²SCAN+rVV10_relaxed_to_within_0.01_to_0.2_eV_a_cell": 0, "some_with_other_sites_or_bonds (which needn't be the next lowest)": [{"r²SCAN+rVV10_energy_above_this_one_eV_a_cell": 3.35, "added_atoms": "6 Cl bonded to 2 Ga; 3 Cl bonded to 1 Ga; 3 Cl bonded to 2 Ga, with at least one of those over 0.6 Å above it. Broken bonds of the surface's own: 12. New ones: 9."}, {"r²SCAN+rVV10_energy_above_this_one_eV_a_cell": 3.38, "added_atoms": "6 Cl bonded to 1 Ga; 6 Cl bonded to 2 Ga. Broken bonds of the surface's own: 18. New ones: 9."}, {"r²SCAN+rVV10_energy_above_this_one_eV_a_cell": 5.02, "added_atoms": "6 Cl bonded to 1 Ga and 1 N; 6 Cl bonded to 2 Ga. Broken bonds of the surface's own: 0."}]}, "structure": {"about": "Relaxed in r²SCAN+rVV10, in Cartesian Å, and without its 48 deepest atoms.", "cell": [[10.845, 0.0, 0.0], [-4.937, 9.095, 0.0], [0.0, 0.0, 29.0]], "added": ["Cl 5.98 2.52 14.54", "Cl 0.72 5.37 14.49", "Cl 2.74 1.57 14.43", "Cl 9.07 3.14 14.13", "Cl 10.63 0.31 14.13", "Cl 7.00 5.93 13.70", "Cl -1.10 7.87 13.31", "Cl 3.75 4.51 13.26", "Cl 1.94 8.87 13.09", "Cl 4.71 7.79 11.65", "Cl 2.12 6.18 11.29", "Cl 9.75 1.60 10.42"], "others": ["Ga 7.19 3.86 13.12", "Ga 4.27 2.44 13.06", "Ga -0.33 4.42 12.90", "Ga 1.17 1.16 12.74", "N 0.86 3.04 12.14", "Ga 0.45 8.89 11.46", "N -1.18 5.30 11.44", "Ga -2.05 7.26 11.39", "N 4.56 1.60 11.38", "N 7.13 3.47 11.34", "N 1.84 0.09 11.32", "N 5.21 5.08 11.03", "N 1.12 3.53 10.99", "Ga 6.20 2.18 10.45", "Ga 8.18 4.67 10.38", "Ga 2.91 1.35 10.35", "Ga -4.39 8.28 10.31", "Ga 0.13 5.93 10.24", "N -0.54 7.76 10.24", "Ga 3.02 7.96 10.19", "N -3.43 6.52 10.18", "N 1.93 3.01 10.14", "N 4.61 4.85 10.13", "N 6.83 0.32 10.11", "N 8.64 4.05 8.48", "N 5.90 2.46 8.46", "N 3.41 7.11 8.45", "Ga -0.88 8.32 8.45", "N 3.12 0.95 8.44", "N 0.63 5.45 8.43", "Ga 1.57 3.76 8.40", "N -4.60 8.48 8.39", "Ga 9.57 2.34 8.36", "Ga -3.62 6.77 8.31", "Ga 6.78 0.73 8.26", "Ga 4.28 5.41 8.21", "Ga 4.21 2.28 7.55", "Ga 1.40 0.76 7.54", "Ga 6.96 3.77 7.54", "Ga 1.68 6.82 7.51", "Ga -1.08 5.30 7.50", "Ga 4.55 8.39 7.50", "N 0.45 2.47 7.48", "N 3.26 4.00 7.48", "N 6.03 5.49 7.47", "N 8.53 0.98 7.45", "N -1.94 7.02 7.44", "N 0.76 8.50 7.42"]}, "second_search": {"method": "A random sample of series was searched again, twice as hard and from another seed, with the same DFT.", "lowest_structure_in_r²SCAN+rVV10": "Back bonds broken in the cell: 16. Added atoms that lie beneath a neighbour: 0. Atoms other than H, N, O, S and halogens that lie over 1.2 Å from the starting places that they best match: 5 Ga (up to 3.4 Å; 4 lifted by over 1.5 Å, and at most 2.4). New bonds among the surface's own atoms: 5 Ga–N and 3 N–N. Formed, and still on the surface: 1 N₂.", "mean_energy_of 1/2 Cl₂(g) → Cl(surface), eV": {"r²SCAN+rVV10": -1.49, "RPBE": -0.99, "rev-vdW-DF2": -1.33}, "rise_of_the_vacuum_level_eV": {"r²SCAN+rVV10": 1.78, "RPBE": 1.78, "rev-vdW-DF2": 1.61}}, "beyond_DFT": {"method": "The RPA is exact exchange and the random-phase approximation's correlation on PBEsol's orbitals, in our DFT code, as single points without spin on the r²SCAN+rVV10 structures, and rSE adds renormalised single excitations. The slabs have one shifted k-point, or 2×2 where that needed a large correction, and 10 Å or more of vacuum, and the response a cutoff of 200 eV, with our DFT code's own corrections for the mesh and that cutoff. A 2×2 mesh moved three such energies by at most 2%, and six with large corrections by 1 to 22% (about 0.02 eV at most). 400 eV moved three on Si(100) by about 1%. These values haven't been checked against measurements.", "k_mesh": "1×1", "reaction": "1/2 Cl₂(g) → Cl(surface)", "mean_from_the_starting_surface_eV": {"RPA": -1.3, "RPA+rSE": -1.37}}, "run_times": ["r²SCAN+rVV10 relaxation of the starting surface in our DFT code, with other functionals' single points (96 atoms): 776 s on 16 vCPUs (AMD EPYC).", "r²SCAN+rVV10 relaxations of a gas in our DFT code, with other functionals' single points, 5 runs (1 to 4 atoms): 29 to 291 s each on 8 vCPUs (AMD EPYC).", "relaxations with the treatment undone, on the learned potential PET-MAD-S (1.6): 13 s on 16 vCPUs (Intel Xeon 6975P-C).", "HSE06 single points in our DFT code, from r²SCAN+rVV10's states, 2 runs (96 to 108 atoms): 29 to 71 s each on one H100.", "basin hopping on the learned potentials PET-MAD-XS and PET-MAD-S (1.6), 7 runs (108 atoms): 2,620 to 8,090 s each on 16 vCPUs (AMD EPYC, Intel Xeon).", "random changes to structures, with no calculation, 2 runs: 6 to 7 s each on 4 vCPUs (Intel Xeon).", "relaxations with a learned potential, and not DFT, 7 runs (108 atoms): 2 to 24 s each on one shared H100.", "r²SCAN+rVV10 relaxations of a coverage's candidates in our DFT code, with other functionals' single points, 4 runs (108 atoms): 379 to 5,568 s each on 16 vCPUs (AMD EPYC, Intel Xeon, Intel Xeon 6975P-C).", "r²SCAN+rVV10 relaxations of the surfaces that products leave behind, in our DFT code, with other functionals' single points, 2 runs (104 atoms): 537 to 669 s each on 16 vCPUs (Intel Xeon).", "the RPA on PBEsol's orbitals, in our DFT code, 3 runs (2 to 108 atoms): 15 to 43 s each on one H100."]}